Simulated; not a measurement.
{"formula": "Sc8RuSn2", "space_group": "Immm", "property": "Mössbauer parameters", "of": {"nucleus": "99Ru"}, "method": {"name": "r²SCAN", "program": "dft", "known_error": "In our tests its isomer shifts missed 11 measured ones by 0.06 mm/s on average, of a range of 1.9."}, "notes": ["The parameters are for atoms at rest. Velocities are for the γ ray of 89.4 keV. The coupling is eQVzz, for the excited level's tabulated quadrupole moment Q of +231 mb (Stone, IAEA, INDC(NDS)-0833, 2021).", "The hyperfine field rests on the calculated magnetic order, leaves out its orbital and dipolar parts, which can be as large, and isn't given as a value. In our tests on two oxides, with parallel spins, it was 0.9 and 2.9 times the measured one.", "The isomer shift is against Ru metal, from the density at the nucleus by a straight line that is fitted to the measured shifts of 11 sites. Four of those are complex ions, which we calculated in salts of our own choice. We haven't compared this nucleus's calculated couplings with measured ones.", "Spin–orbit coupling is left out, which can move the gradients at and beside Sn. In our tests it moved some heavy elements' by next to nothing, and Bi's in Bi₂Se₃ by over half.", "The gradients are those of the magnetic state, whose order, uneven filling of the orbitals or slight distortion can give a site a gradient or an asymmetry that the structure's symmetry forbids.", "The remaining notes are on the crystal's structure and ground state.", "r²SCAN can give a metal moments that are too large, or that the real one lacks, and can choose the wrong order."], "values": {"sites": {"Ru": {"isomer_shift_mm_per_s": 0.15, "quadrupole_coupling_mm_per_s": -1.07, "Vzz_1e21_V_per_m2": -13.8, "asymmetry": 0.29, "Vzz_axis": "along a", "contact_hyperfine_field_T": null}}}, "structure": {"cell": {"a": 5.081, "b": 6.543, "c": 14.74}, "sites": [["Sc", "4g", 0, 0.2468, 0], ["Sc", "4i", 0, 0, 0.1858], ["Sc", "8l", 0, 0.2416, 0.3714], ["Ru", "2b", 0, 0.5, 0.5], ["Sn", "4j", 0.5, 0, 0.3143]], "relaxed_in": "r²SCAN", "starting_structure": "a calculated one from the Alexandria database"}, "ground_state": {"method": "r²SCAN", "program": "dft", "energy_above_hull_meV_per_atom": 41, "magnetic_order": "ferromagnetic"}, "notes_on_the_results": {"notes": ["At Ru the calculation gives a contact hyperfine field of −11.9 T, counted as positive along the crystal's net spin moment.", "By Löwdin's projections, Ru's d orbitals hold 7.56 electrons, and dxy + dx²−y² − (dxz + dyz)/2 − dz² is +0.05, with z along the axis of Vzz. These counts move charge from anions to cations, so they compare only between sites with like neighbours, and to about 0.03 electron. A positive imbalance makes Vzz more positive, but uneven p orbitals, which aren't counted, often outweigh it."]}, "run_times": {"this_property": ["r²SCAN single point with electric field gradients, 2 runs (11 atoms, spin-polarised): 25 s (432 k-points) and 70 s (960 k-points) on 16 vCPUs (AMD EPYC).", "r²SCAN single point (11 atoms, 480 k-points, spin-polarised): 36 s on 16 vCPUs (AMD EPYC).", "Together these used 35 vCPU-minutes."]}}